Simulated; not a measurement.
{"formula": "Cs2RbCd2F7", "space_group": "I4/mmm", "property": "refractive index and optical absorption", "method": {"name": "r²SCAN by independent particles, moved to HSE06's gap, without excitons, local fields, phonons or spin–orbit coupling", "program": "dft", "known_error": "In our tests on 54 crystals with direct gaps over 1.2 eV, it missed the refractive index measured below the gap by 3% on average, while Abbe numbers were about a quarter too high, and absorption near the edge was often only half the measured."}, "notes": ["The onsets rest on HSE06's gap, which is too narrow in such halides, and leave out excitons, which lower a real edge and so take back part of that error. In our tests on five, that gap lay from 1.5 eV under the measured edge of absorption to 0.3 above it.", "The remaining notes are on the crystal's structure and ground state.", "The gap of a halide in r²SCAN is typically 25 to 35% too narrow, by our tests."], "values": {"refractive_index_at_long_wavelengths": 1.52, "electronic_permittivity": 2.32, "refractive_index_at_589_nm": 1.53, "birefringence_at_long_wavelengths": 0.002, "birefringence_at_589_nm": 0.002, "abbe_number": 75, "onset_of_direct_absorption_at_1_per_μm_eV": 7.02, "onset_above_band_gap_eV": 1.3, "onset_of_direct_absorption_at_10_per_μm_eV": 7.51, "direct_absorption_at_589_nm_per_μm": 0, "efficiency_of_an_ideal_solar_cell_0.5_μm_thick_by_direct_absorption_percent": 0.0}, "structure": {"cell": {"a": 4.453, "c": 23.478}, "sites": [["Cs", "4e", 0, 0, 0.1845], ["Rb", "2a", 0, 0, 0], ["Cd", "4e", 0, 0, 0.406], ["F", "2b", 0, 0, 0.5], ["F", "4e", 0, 0, 0.3117], ["F", "8g", 0, 0.5, 0.0913]], "relaxed_in": "r²SCAN", "starting_structure": "a calculated one from the Alexandria database"}, "ground_state": {"method": "r²SCAN", "program": "dft", "energy_above_hull_meV_per_atom": 1, "magnetic_order": "none"}, "notes_on_the_results": {"notes": ["Every transition is moved up by 1.35 eV, which makes the least direct gap 6.83 eV, as in HSE06. The band gap in HSE06 is 5.71 eV, and without phonons nothing is absorbed between the two.", "The transition across r²SCAN's least direct gap, at Γ, is forbidden or nearly so: its Kane energy 2|p|²/m is under 0.01 eV. The first transition at that point whose mean Kane energy is 1 eV or more lies 0.21 eV higher.", "The polarisations' onsets lie close together: their spread, from where one reaches 1 per μm to where all do, is 0.07 eV.", "Up to 14 eV, the mean ε₂, smoothed by 0.1 eV, has peaks of 1.2 at 8.7 eV, 1.4 at 10.1 eV and 1.5 at 12.0 eV."]}, "run_times": {"this_property": ["HSE06 single point with band energies (12 atoms, 25 k-points, bands at 5 k-points): 21 s on 16 vCPUs (Intel Xeon).", "r²SCAN single point with independent-particle optics (12 atoms, 100 k-points, 50-point k-mesh for the optics, 104 bands, k·p interpolation between the k-points): 55 s on 4 vCPUs (Intel Xeon).", "r²SCAN single point with independent-particle optics (12 atoms, 100 k-points, 1 k-point for the optics, 28 empty bands): 21 s on 4 vCPUs (Intel Xeon).", "Together these used 11 vCPU-minutes."]}}